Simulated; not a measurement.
{"material": "amorphous As₂₉Ge₂₂Sb₁₀Te₃₉", "nominal_atomic_percent": {"As": 29.0, "Ge": 22.0, "Sb": 10.0, "Te": 39.0}, "how_its_cells_were_made": "A learned potential (a NEP) cooled 6 melts of about 100 atoms (starting temperature 1200 K) at 0.7 K/ps, under 0.3 GPa, and another, PET-MAD, annealed them. VASP, in r²SCAN+rVV10 without spin, then relaxed each glass's atoms and volume at 0 K. The melts were cooled under a load, which was chosen to bring six trial glasses near their measured densities. So fast a quench leaves more disorder than a real glass has, and the composition may really crystallise or unmix.", "cell": "Number 1 of 6. One cell's values scatter about the glass's.", "atoms_in_the_cell": {"As": 28, "Ge": 21, "Sb": 10, "Te": 38}, "structure": {"method": "A learned potential's quench, last relaxed in r²SCAN+rVV10 by our DFT code.", "cubic_cell_side_angstrom": 14.47, "positions_angstrom": {"As": [[5.48, 13.44, 11.16], [4.94, 0.5, 13.05], [11.43, 13.46, 14.27], [2.63, 1.04, 12.33], [10.93, 6.34, 3.08], [9.86, 13.02, 2.9], [3.46, 0.98, 2.89], [8.24, 14.12, 10.43], [0.05, 3.11, 4.63], [13.31, 7.12, 11.04], [1.48, 11.8, 6.0], [13.93, 13.6, 8.79], [0.7, 5.47, 4.91], [7.53, 13.71, 14.18], [13.61, 8.51, 5.12], [2.64, 9.91, 7.37], [11.79, 14.33, 2.13], [13.44, 9.09, 0.98], [9.22, 2.47, 7.81], [4.54, 11.21, 8.28], [9.34, 12.26, 0.58], [13.96, 11.5, 7.51], [7.81, 7.44, 5.63], [13.99, 2.83, 11.6], [11.45, 9.7, 5.31], [0.85, 10.25, 9.14], [10.3, 0.85, 13.15], [11.65, 9.63, 7.77]], "Ge": [[6.45, 4.55, 0.64], [7.61, 0.7, 8.34], [5.41, 4.33, 7.66], [1.89, 1.4, 4.83], [7.27, 8.09, 2.27], [13.1, 0.55, 6.9], [10.89, 2.16, 2.06], [9.54, 7.55, 1.45], [0.67, 10.24, 4.21], [3.77, 0.92, 6.64], [4.03, 7.7, 8.76], [4.7, 13.08, 6.66], [13.07, 7.57, 2.91], [1.65, 13.69, 13.73], [4.44, 9.7, 5.14], [11.88, 2.7, 12.94], [6.35, 11.84, 12.92], [7.77, 11.79, 9.4], [10.17, 7.87, 8.57], [1.88, 2.47, 14.21], [10.27, 7.5, 5.18]], "Sb": [[6.34, 7.89, 12.78], [2.12, 9.93, 13.69], [12.78, 4.65, 9.99], [14.28, 7.81, 8.62], [10.9, 0.14, 10.65], [3.18, 12.25, 10.34], [10.5, 0.85, 5.97], [11.29, 11.77, 11.1], [4.17, 4.37, 11.52], [7.99, 0.42, 3.5]], "Te": [[3.37, 12.16, 0.48], [14.32, 14.11, 4.71], [10.37, 11.89, 8.39], [3.38, 3.34, 1.67], [5.2, 1.72, 8.83], [1.97, 6.06, 9.33], [0.12, 0.78, 0.72], [7.68, 3.88, 6.24], [3.12, 4.65, 5.29], [5.31, 1.95, 4.52], [3.85, 9.4, 11.51], [6.03, 5.82, 9.94], [14.19, 2.9, 7.21], [12.36, 3.88, 0.77], [8.56, 6.01, 13.98], [2.69, 8.81, 3.31], [7.4, 9.72, 4.32], [7.33, 13.27, 6.5], [10.35, 4.02, 11.23], [6.23, 13.29, 1.96], [10.81, 7.92, 11.1], [4.61, 6.84, 6.22], [11.13, 5.92, 7.13], [1.9, 0.1, 8.89], [7.68, 8.49, 8.07], [4.03, 12.28, 4.3], [8.64, 10.74, 11.86], [13.8, 11.38, 2.25], [8.39, 2.28, 1.37], [4.32, 6.13, 13.78], [6.31, 2.6, 12.2], [6.2, 5.86, 3.0], [11.09, 3.15, 4.49], [0.52, 5.91, 2.34], [0.75, 4.54, 13.11], [0.31, 11.81, 12.51], [11.01, 9.29, 0.11], [6.16, 9.65, 0.51]]}}, "density": {"method": "The volume that VASP's r²SCAN+rVV10 gave after the learned potential's quench.", "known_error": "It was about 4% under the measured density in 32 chalcogenide glasses and films.", "g_per_cm3": 5.31}, "thermal_conductivity": {"method": "Calculated by the harmonic theory of Allen and Feldman, in r²SCAN+rVV10 without spin, by our plane-wave PAW DFT code. That relaxed the cell's atoms again at its volume, to 0.003 eV/Å, and found its force constants by perturbation theory, at 300 eV and Γ. They were interpolated to 4×4×4 wavevectors, with the long-ranged forces of the Born charges. A mode's diffusivity sums its couplings to the others by the heat flux, and we gave that sum's delta function a Gaussian's standard deviation of 0.35 meV, which is four spacings of the lower half of the modes. The modes have Bose–Einstein statistics, and the structure is frozen at every temperature. Anharmonicity, the long free paths of sound waves, any electrons' heat and a film's interfaces are left out.", "known_error": "It usually reads low, and it failed its check on changes. For about 35 chalcogenide glasses and films at room temperature, it gave a median of about 0.75 of the measured value, and 0.6 to 1.15 for eight in ten. Most bulk selenides read about 0.7, as did Ge₂Sb₂Te₅, the best-measured film, while one laboratory's films and two Te-rich glasses mostly read high. It followed the changes among bulk Ge–Ga–Se glasses, but among like tellurides it did worse than assuming none. Other temperatures are unchecked, and many such glasses soften or crystallise below 600 K.", "at_300_k_w_per_m_k": 0.146, "along_x_y_and_z_at_300_k_w_per_m_k": [0.158, 0.136, 0.143], "by_temperature_w_per_m_k": {"100 K": 0.136, "150 K": 0.142, "200 K": 0.144, "250 K": 0.145, "300 K": 0.146, "400 K": 0.146, "500 K": 0.147, "600 K": 0.147}}, "dielectric_response": {"method": "Perturbation theory in r²SCAN+rVV10 by our DFT code, on one shifted k-point, with the ions' part from the harmonic modes at Γ. One soft mode can dominate that part in a cell.", "known_error": "These weren't checked against measurements, and defect levels in a quenched cell's gap can inflate them. In 99 chalcogenide cells the electronic constant was a median 6% above that of a method in VASP, and the static one 9%. In this cell, the program warned that the k-points may be too few for this response.", "electronic_dielectric_constant": 16.6, "static_dielectric_constant": 27.0, "mean_born_charges_e": {"As": -0.05, "Ge": 1.97, "Sb": 1.82, "Te": -1.53}}, "run_times": ["r²SCAN+rVV10 relaxation, perturbation theory with a field and Allen–Feldman sums in our DFT code (97 atoms): 1,011 s on 16 vCPUs (AMD EPYC)."]}